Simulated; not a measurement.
{"formula": "FeCl2", "space_group": "R-3m", "property": "relaxed structure and ground state", "method": {"name": "PBE", "program": "dft", "in_general": "The crystal is relaxed with density functional theory in a plane-wave PAW code, using PBE, a GGA functional, with spin. DFT starts from a learned potential's guess (PET-MAD or PET-OMat) where that lies near the starting structure, and from the starting structure too where the guess goes far. A few collinear magnetic orders are tried wherever a moment survives, and the relaxation keeps the starting symmetry unless such an order lowers it. All this is at 0 K, for perfectly ordered crystals, without zero-point energy, spin–orbit coupling, a Hubbard U or long-range dispersion forces.", "caveats": ["The ground state's runs didn't search the filling of the open d or f shell, so a state of lower energy, perhaps with a gap, may have been missed."]}, "caution": "Some of these results are doubtful; see the notes after them.", "values": {"volume_Å3_per_atom": 24.61, "density_g_per_cm3": 2.85, "formation_energy_eV_per_atom": -0.755, "band_gap_eV": 0.0, "magnetic_order": "antiferromagnetic", "net_spin_moment_μB_per_formula_unit": 0.0, "largest_atomic_spin_moment_μB": 3.49}, "structure": {"cell": {"a": 3.532, "c": 20.502}, "sites": [["Fe", "3a", 0, 0, 0], ["Cl", "6c", 0, 0, 0.2653]], "relaxed_in": "PBE", "starting_structure": "a calculated one from the Materials Project", "before_relaxation": {"space_group": "R-3m", "cell": {"a": 3.526, "c": 18.275}, "sites": [["Fe", "3a", 0, 0, 0], ["Cl", "6c", 0, 0, 0.2579]]}}, "notes_on_the_results": {"notes": ["Relaxed FeCl₂: space group R-3m, 3 atoms in the primitive cell, 24.61 Å³ per atom, 2.85 g/cm³", "Neighbours: Fe has 6 Cl at 2.47 Å [FeCl₆ octahedron]. Cl has 3 Fe at 2.47 Å. The shortest Fe–Fe distance is 3.53 Å.", "The strongest bonds, judged by their lengths, form layers, and the shortest contact between those is Cl–Cl at 4.53 Å.", "Formation energy: −0.755 eV per atom, from ferromagnetic bcc Fe (space group Im-3m) and Cl₂ molecules.", "Magnetism: undecided, since the lowest states are too close to rank with confidence. One has a net moment of 4.0 μB per formula unit, and the results here are for another, which is antiferromagnetic, with no net moment. Spins are parallel out to 7.06 Å, and opposed in all of the Fe–Fe pairs at 7.13 Å and in all at 7.96 Å. The spins form alternating (001) layers, 6.8 Å apart. The moments within atomic spheres, whose radii are about 0.4 of each atom's shortest bond and so grow with it, are Fe ±3.49, Cl ±0.16 μB.", "This is the lowest state found from 16 collinear starts. On the structure relaxed from parallel spins, rougher runs with fewer k-points give the states these energies in meV per Fe, by the share of Fe–Fe pairs that are opposed: this order (none at 3.53 Å, none at 6.12 Å and all at 7.16 Å), −0.3; none at 3.53 Å, none at 6.12 Å and half at 7.16 Å, −0.2; parallel, 0; 1/3 at 3.53 Å, 2/3 at 6.12 Å and 1/6 at 7.16 Å, +47. With each relaxed and with the full k-points, this state lies 0.3 meV per Fe below parallel spins. The list leaves out further states, from +86 up.", "The Fe ions lie on a symmetry axis with their d level partly filled. Uniform strains that split it led to no clearly lower state, but no run started from a Jahn–Teller distortion that alternates from ion to ion. So PBE could have missed a gap that needs such a distortion, or an order of the orbitals or charges.", "Band gap (PBE): none, so it is a metal. The density of states at the Fermi level, averaged over about 0.1 eV, is 0.76 per eV per atom."]}, "run_times": {"this_calculation": ["PBE single point, 22 runs: from 2 s (3 atoms, 196 k-points, spin-polarised) to 48 s (6 atoms, 100 k-points, spin-polarised, light settings) on 4 vCPUs, summing to 4.7 min.", "PBE relaxation, 5 runs: from 3 s (3 atoms, 722 k-points, 2 steps) to 67 s (6 atoms, 289 k-points, spin-polarised, 13 steps) on 4 vCPUs, summing to 2.7 min.", "PBE relaxation, 2 runs (spin-polarised): 12 s (3 atoms, 3,200 k-points, 4 steps) and 2.2 min (6 atoms, 1,600 k-points, 7 steps) on 16 vCPUs.", "PBE single point with band energies (6 atoms, 1,600 k-points, bands at 165 k-points, spin-polarised): 17 s on 16 vCPUs (AMD EPYC).", "Together these used 72 vCPU-minutes."]}}